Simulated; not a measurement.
{"formula": "Cu2AgAu6", "space_group": "C2/m", "property": "plasma frequency and Fermi velocity", "method": {"name": "r²SCAN", "program": "The DFT code and BoltzTraP2 26.3.1", "known_error": "In our tests on 28 metals, its plasma frequencies missed the measured ones by 13% in the median and were mostly too high, most of all in the magnets Fe and FeSn, at 1.7 and 2.6 times the measured."}, "notes": ["BoltzTraP2 interpolated the bands from 2896 irreducible k-points. The sums over the Fermi surface are at 300 K, without spin–orbit coupling. The plasma frequency is Drude's, unscreened. All electrons are taken to have one mean free path λ, which isn't calculated. Correlations that make electrons heavier are left out."], "structure": {"cell": {"a": 9.016, "b": 3.976, "c": 8.61, "beta": 108.18}, "sites": [["Cu", "4i", 0.328, 0, 0.7739], ["Ag", "2a", 0, 0, 0], ["Au", "4i", 0.002, 0, 0.3252], ["Au", "4i", 0.3323, 0, 0.1088], ["Au", "4i", 0.3309, 0, 0.4415]], "relaxed_in": "r²SCAN", "starting_structure": "a calculated one from the Alexandria database"}, "values": {"plasma_frequency_eV": 7.73, "rms_fermi_velocity_1e5_m_per_s": 11.7, "resistivity_times_mean_free_path_1e-16_ohm_m2": 9.95, "lowest_plasma_frequency_eV": 7.08, "highest_plasma_frequency_eV": 8.12, "resistivity_times_mean_free_path_along_best_axis_1e-16_ohm_m2": 9.16, "resistivity_times_mean_free_path_along_worst_axis_1e-16_ohm_m2": 11.5}, "ground_state": {"method": "r²SCAN", "program": "dft", "energy_above_hull_meV_per_atom": 38, "magnetic_order": "none"}, "notes_on_the_results": {"notes": ["The plasma frequency is 8.12 eV at 14° from the normal to the bc plane, 7.96 along b and 7.08 at 14° from c, with a root mean square of 7.73. On their own k-mesh, these sums have 0.27 states per eV and atom at the Fermi level.", "The resistivity times λ is 9.16 × 10⁻¹⁶ Ω m² at 16° from the normal to the bc plane, 9.49 along b and 11.5 at 16° from c, with a harmonic mean of 9.95."]}, "run_times": {"this_property": ["r²SCAN single point with band energies, 10 runs (9 atoms, 300 k-points): from 14 s (bands at 163 k-points) to 28 s (bands at 966 k-points) on 16 vCPUs (AMD EPYC), summing to 3.8 min.", "BoltzTraP2, band interpolation and Boltzmann transport, 4 runs (9 atoms, 5 bands): from 10 s (163 irreducible k-points) to 43 s (2,896 irreducible k-points) on 4 vCPUs (Intel Xeon), summing to 81 s.", "Together these used 67 vCPU-minutes."]}}